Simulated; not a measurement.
{"formula": "C", "space_group": "Fd-3m", "property": "the optical frequencies, with the atoms that move in each", "method": {"name": "lattice dynamics at Γ, starting from the crystal as relaxed in PBE0", "program": "our DFT code", "run_in": "PBE0", "as_run": ["Our DFT code calculated the vibrations at Γ by perturbation theory in PBE0, for the relaxed crystal."], "in_general": "The harmonic frequencies at the zone centre of the primitive cell are calculated in the ground state's own method and magnetic order, for a metal or an insulator. They leave out the longitudinal shift, anharmonicity and the rest of the zone, so they can't show that a crystal is stable. Against 15 or more crystals' measurements, r²SCAN's and HSE06's highest frequency was typically 2 or 3% off, more if soft. Our DFT code gives the force constants, or VASP the forces on displaced atoms, from which our own scripts take them. The scripts impose the crystal's symmetry and the acoustic sum rule, and find the modes."}, "notes": ["Our DFT code calculated the vibrations at Γ by perturbation theory in PBE0, for the relaxed crystal."], "values": {"lowest_optical_vibration_at_Γ_in_cm⁻¹": 1375, "highest_vibration_at_Γ_without_the_longitudinal_shift_in_cm⁻¹": 1375}, "structure": {"origin_choice": 2, "cell": {"a": 3.545}, "sites": [["C", "8a", 0.125, 0.125, 0.125]], "relaxed_in": "PBE0", "starting_structure": "a measured one from the Crystallography Open Database"}, "notes_on_the_results": {"notes": ["Optical vibrations at Γ in cm⁻¹: 1375 (×3).", "The root mean square of all the frequencies at Γ, with the three acoustic ones as zero, is 972 cm⁻¹."]}, "run_times": {"this_calculation": ["Our DFT code, PBE0 DFPT Γ-point phonons with their ground state (2 atoms, 9×9×9 k-mesh): 6 s on 16 vCPUs (Intel Xeon)."]}}